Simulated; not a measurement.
{"formula": "Sc6CoGa2", "space_group": "P-62m", "property": "Bader charges", "method": {"name": "r²SCAN, with Bader's analysis of the density", "program": "our DFT code", "known_error": "In our tests on over 100 crystals, our DFT code's and VASP's mean charges of an element differed by 0.01 e in the median, and by about 0.3 e at most, in perchlorates, where our DFT code's match a calculation with all the electrons."}, "notes": ["A Bader charge is not an oxidation state: in a salt it's usually smaller, and in an alloy it also counts how the atoms share the space.", "Our own script averages the atoms' charges, and gives any maximum of the density on a bond between two like atoms of a non-metal or metalloid to those atoms.", "Electrons between the atoms, as in an electride, count as an atom's unless the density has a maximum there.", "The remaining notes are on the crystal's structure and ground state.", "r²SCAN puts the magnetic metals Cr, Fe and Co too low in energy beside many of their compounds, so one that has been made can seem unstable, most of all where that element is among its competing phases.", "r²SCAN can give a metal moments that are too large, or that the real one lacks, and can choose the wrong order."], "structure": {"cell": {"a": 7.861, "c": 3.426}, "sites": [["Sc", "3f", 0.3974, 0, 0], ["Sc", "3g", 0.7514, 0, 0.5], ["Co", "1a", 0, 0, 0], ["Ga", "2d", "1/3", "2/3", 0.5]], "relaxed_in": "r²SCAN", "starting_structure": "a calculated one from the Alexandria database"}, "values": {"mean_charges_e": {"Sc": 1.26, "Co": -3.08, "Ga": -2.25}, "mean_basin_volumes_Å3": {"Sc": 14.0, "Co": 32.3, "Ga": 33.6}}, "ground_state": {"method": "r²SCAN", "program": "our DFT code", "energy_above_hull_meV_per_atom": 53, "magnetic_order": "ferromagnetic"}, "run_times": {"this_property": ["Our DFT code, r²SCAN single point with Bader charges (9 atoms, 735 k-points, spin-polarised): 3.9 min on 16 vCPUs (AMD EPYC)."]}}